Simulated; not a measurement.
{"series": "NH₂, at the dangling bond that H123 leaves in a stack of SiO₂ on Si(110), and in stacks of the same bonding, by the channel's share of Ge", "what_changes": "the channel's share of Ge", "about": "These values are gathered from the members' own records, and the series may have further members that aren't given here. A pair of members is compared in the methods that have both. The methods disagree on it if two put it in opposite orders, each by more than any stated margin, and it's otherwise too close to tell if one is within that margin. Signs are counted likewise. A percentage is null where the mean size is within the margin. Agreement between methods doesn't show that they're right.", "quantities": [{"quantity": "the binding energy against the free atoms or radicals, in eV, with the Fermi level at mid-gap in the material that each member names", "methods_and_checks": [{"for": ["0%: a dangling bond on Si, backed by two O and one Si, with Si"], "about": "Plane-wave PAW DFT, with waves that fade out about a cutoff of 510 eV and end at 561, the one k-point (¼, ¼, ¼) and 0.01 eV of Gaussian smearing. The meta-GGA r²SCAN and the screened hybrid HSE06 each relaxed all the atoms, at a fixed lattice. The learned potential PET-MAD proposed the forms. Each defect is in its lowest held charge, and a group such as OH is whole unless a note says otherwise. A layer's band edges are calculated apart, in the same functional on a k-mesh, and lined up by the potential at its inner atoms. They are the bulk material's, and lack a thin layer's confinement, though a monolayer's are those of the lone sheet. A crystal's have r²SCAN's shift from spin–orbit coupling, which nothing else has, and a glass's lie in the tails of its bands. Against 10 measured activation energies of H₂'s reaction with dangling bonds and of the H's loss, with zero-point terms, HSE06 was 0.35 eV off on average (16% of their size). That missed our marks, but beat predicting no change between like cases. The others' mean misses were: HISS 0.36 eV (17%), r²SCAN 0.39 eV (18%). At the Si and Ge of a channel, its barriers counted from H₂ in the gas were on average 0.33 eV too low (21%), and its energies to free an H atom 0.48 eV too high (18%). Some of the measured barriers count from H₂ dissolved in the oxide, which could move that first error by 0.1 eV (6%) either way. Those are all in Si, SiGe, SiC or SiO₂, and no other material's, passivant's or step's energy was checked. r²SCAN's anharmonic X–H stretches were on average 2.6% from 12 measured ones, some of them on free surfaces. That failed our check, as it did no better between like cases than predicting no change. Against 10 measured levels of dangling bonds at Si and SiC under SiO₂, HSE06 was 0.58 eV off on average (28% of the gap). That failed our check, as it did no better between like cases than predicting no change. On Si its +1/0 levels were on average 0.31 eV too low (28%), and its 0/−1 levels 0.13 eV too high (12%). On SiC those of a C adatom over a second-layer C, which may not be the measured centre, were 2.01 eV too high (62%). Against 46 measured levels of main-group defects in bulk crystals, placed in the middle of such stacks' channels, HSE06 gave a value for 43, and was 0.13 eV off on average (7% of the gap). That missed our marks, but beat predicting no change between like cases. Against 24 measured levels of transition metals placed likewise, HSE06 was 0.18 eV off on average (13% of the gap). That passed our check. Against 9 measured levels in insulators, which are less surely assigned, HSE06 gave a value for 7, and was 0.54 eV off on average (8% of the insulator's calculated gap), mostly too low. That missed our marks, but beat predicting no change between like cases. Against 36 measured valence offsets at insulators, HSE06 was 0.73 eV off on average (36% of their size), mostly too low. That missed our marks, but beat predicting no change between like cases. HSE06's isotropic hyperfine couplings were a median of 22% from 9 measured ones. That missed our marks, but beat predicting no change between like cases. For SiO₂ on Si(110), the HSE06 barrier for holes from Si into amorphous SiO₂, as a mean over its interfaces, is 0.91 eV (20%) under the median of 4 laboratories' measurements. For SiO₂ on Si(110), the HSE06 barrier for electrons from the valence edge of Si into amorphous SiO₂, as a mean over its interfaces, is 0.33 eV (8%) under the median of 2 laboratories' measurements."}, {"for": ["25%: a dangling bond on Si, backed by two O and one Si, with Si₀.₇₅Ge₀.₂₅"], "about": "Plane-wave PAW DFT, with waves that fade out about a cutoff of 510 eV and end at 561, the one k-point (¼, ¼, ¼) and 0.01 eV of Gaussian smearing. The meta-GGA r²SCAN and the screened hybrid HSE06 each relaxed all the atoms, at a fixed lattice. The learned potential PET-MAD proposed the forms. Each defect is in its lowest held charge, and a group such as OH is whole unless a note says otherwise. A layer's band edges are calculated apart, in the same functional on a k-mesh, and lined up by the potential at its inner atoms. They are the bulk material's, and lack a thin layer's confinement, though a monolayer's are those of the lone sheet. A crystal's have r²SCAN's shift from spin–orbit coupling, which nothing else has, and a glass's lie in the tails of its bands. Against 10 measured activation energies of H₂'s reaction with dangling bonds and of the H's loss, with zero-point terms, HSE06 was 0.35 eV off on average (16% of their size). That missed our marks, but beat predicting no change between like cases. The others' mean misses were: HISS 0.36 eV (17%), r²SCAN 0.39 eV (18%). At the Si and Ge of a channel, its barriers counted from H₂ in the gas were on average 0.33 eV too low (21%), and its energies to free an H atom 0.48 eV too high (18%). Some of the measured barriers count from H₂ dissolved in the oxide, which could move that first error by 0.1 eV (6%) either way. Those are all in Si, SiGe, SiC or SiO₂, and no other material's, passivant's or step's energy was checked. r²SCAN's anharmonic X–H stretches were on average 2.6% from 12 measured ones, some of them on free surfaces. That failed our check, as it did no better between like cases than predicting no change. Against 10 measured levels of dangling bonds at Si and SiC under SiO₂, HSE06 was 0.58 eV off on average (28% of the gap). That failed our check, as it did no better between like cases than predicting no change. On Si its +1/0 levels were on average 0.31 eV too low (28%), and its 0/−1 levels 0.13 eV too high (12%). On SiC those of a C adatom over a second-layer C, which may not be the measured centre, were 2.01 eV too high (62%). Against 46 measured levels of main-group defects in bulk crystals, placed in the middle of such stacks' channels, HSE06 gave a value for 43, and was 0.13 eV off on average (7% of the gap). That missed our marks, but beat predicting no change between like cases. Against 24 measured levels of transition metals placed likewise, HSE06 was 0.18 eV off on average (13% of the gap). That passed our check. Against 9 measured levels in insulators, which are less surely assigned, HSE06 gave a value for 7, and was 0.54 eV off on average (8% of the insulator's calculated gap), mostly too low. That missed our marks, but beat predicting no change between like cases. Against 36 measured valence offsets at insulators, HSE06 was 0.73 eV off on average (36% of their size), mostly too low. That missed our marks, but beat predicting no change between like cases. HSE06's isotropic hyperfine couplings were a median of 22% from 9 measured ones. That missed our marks, but beat predicting no change between like cases."}], "members": [{"member": "0%: a dangling bond on Si, backed by two O and one Si, with Si", "note": "At mid-gap HSE06 has the charge +1 when bare, and 0 with the passivant. The stack was built round an H atom at this site, so a larger passivant may have less room than one that was there as the insulator grew.", "HSE06": 4.28, "HISS": 4.4, "r²SCAN": 4.41}, {"member": "25%: a dangling bond on Si, backed by two O and one Si, with Si₀.₇₅Ge₀.₂₅", "note": "The stack was built round an H atom at this site, so a larger passivant may have less room than one that was there as the insulator grew.", "HSE06": 4.32, "HISS": 4.46, "r²SCAN": 4.4}], "agreement": {"margin": 0.05, "all methods": {"on_each_member's_sign": {"agree": 2, "disagree": 0}, "on_each_pair's_order": {"agree": 0, "disagree": 0, "too_close_to_tell": 1}}, "HISS against HSE06": {"on_each_member's_sign": {"agree": 2, "disagree": 0}, "on_each_pair's_order": {"agree": 0, "disagree": 0, "too_close_to_tell": 1}, "mean_difference": 0.13, "mean_absolute_difference_as_percent_of_the_mean_size": 3.0, "mean_absolute_difference_in_changes_between_members_as_percent_of_their_mean_size": null}, "r²SCAN against HSE06": {"on_each_member's_sign": {"agree": 2, "disagree": 0}, "on_each_pair's_order": {"agree": 0, "disagree": 0, "too_close_to_tell": 1}, "mean_difference": 0.105, "mean_absolute_difference_as_percent_of_the_mean_size": 2.4, "mean_absolute_difference_in_changes_between_members_as_percent_of_their_mean_size": null}}}, {"quantity": "the energy that passivation takes up, in eV, with atoms exchanged with their elements and the Fermi level at mid-gap in the material that each member names", "methods_and_checks": [{"for": ["0%: a dangling bond on Si, backed by two O and one Si, with Si"], "about": "Plane-wave PAW DFT, with waves that fade out about a cutoff of 510 eV and end at 561, the one k-point (¼, ¼, ¼) and 0.01 eV of Gaussian smearing. The meta-GGA r²SCAN and the screened hybrid HSE06 each relaxed all the atoms, at a fixed lattice. The learned potential PET-MAD proposed the forms. Each defect is in its lowest held charge, and a group such as OH is whole unless a note says otherwise. A layer's band edges are calculated apart, in the same functional on a k-mesh, and lined up by the potential at its inner atoms. They are the bulk material's, and lack a thin layer's confinement, though a monolayer's are those of the lone sheet. A crystal's have r²SCAN's shift from spin–orbit coupling, which nothing else has, and a glass's lie in the tails of its bands. Against 10 measured activation energies of H₂'s reaction with dangling bonds and of the H's loss, with zero-point terms, HSE06 was 0.35 eV off on average (16% of their size). That missed our marks, but beat predicting no change between like cases. The others' mean misses were: HISS 0.36 eV (17%), r²SCAN 0.39 eV (18%). At the Si and Ge of a channel, its barriers counted from H₂ in the gas were on average 0.33 eV too low (21%), and its energies to free an H atom 0.48 eV too high (18%). Some of the measured barriers count from H₂ dissolved in the oxide, which could move that first error by 0.1 eV (6%) either way. Those are all in Si, SiGe, SiC or SiO₂, and no other material's, passivant's or step's energy was checked. r²SCAN's anharmonic X–H stretches were on average 2.6% from 12 measured ones, some of them on free surfaces. That failed our check, as it did no better between like cases than predicting no change. Against 10 measured levels of dangling bonds at Si and SiC under SiO₂, HSE06 was 0.58 eV off on average (28% of the gap). That failed our check, as it did no better between like cases than predicting no change. On Si its +1/0 levels were on average 0.31 eV too low (28%), and its 0/−1 levels 0.13 eV too high (12%). On SiC those of a C adatom over a second-layer C, which may not be the measured centre, were 2.01 eV too high (62%). Against 46 measured levels of main-group defects in bulk crystals, placed in the middle of such stacks' channels, HSE06 gave a value for 43, and was 0.13 eV off on average (7% of the gap). That missed our marks, but beat predicting no change between like cases. Against 24 measured levels of transition metals placed likewise, HSE06 was 0.18 eV off on average (13% of the gap). That passed our check. Against 9 measured levels in insulators, which are less surely assigned, HSE06 gave a value for 7, and was 0.54 eV off on average (8% of the insulator's calculated gap), mostly too low. That missed our marks, but beat predicting no change between like cases. Against 36 measured valence offsets at insulators, HSE06 was 0.73 eV off on average (36% of their size), mostly too low. That missed our marks, but beat predicting no change between like cases. HSE06's isotropic hyperfine couplings were a median of 22% from 9 measured ones. That missed our marks, but beat predicting no change between like cases. For SiO₂ on Si(110), the HSE06 barrier for holes from Si into amorphous SiO₂, as a mean over its interfaces, is 0.91 eV (20%) under the median of 4 laboratories' measurements. For SiO₂ on Si(110), the HSE06 barrier for electrons from the valence edge of Si into amorphous SiO₂, as a mean over its interfaces, is 0.33 eV (8%) under the median of 2 laboratories' measurements."}, {"for": ["25%: a dangling bond on Si, backed by two O and one Si, with Si₀.₇₅Ge₀.₂₅"], "about": "Plane-wave PAW DFT, with waves that fade out about a cutoff of 510 eV and end at 561, the one k-point (¼, ¼, ¼) and 0.01 eV of Gaussian smearing. The meta-GGA r²SCAN and the screened hybrid HSE06 each relaxed all the atoms, at a fixed lattice. The learned potential PET-MAD proposed the forms. Each defect is in its lowest held charge, and a group such as OH is whole unless a note says otherwise. A layer's band edges are calculated apart, in the same functional on a k-mesh, and lined up by the potential at its inner atoms. They are the bulk material's, and lack a thin layer's confinement, though a monolayer's are those of the lone sheet. A crystal's have r²SCAN's shift from spin–orbit coupling, which nothing else has, and a glass's lie in the tails of its bands. Against 10 measured activation energies of H₂'s reaction with dangling bonds and of the H's loss, with zero-point terms, HSE06 was 0.35 eV off on average (16% of their size). That missed our marks, but beat predicting no change between like cases. The others' mean misses were: HISS 0.36 eV (17%), r²SCAN 0.39 eV (18%). At the Si and Ge of a channel, its barriers counted from H₂ in the gas were on average 0.33 eV too low (21%), and its energies to free an H atom 0.48 eV too high (18%). Some of the measured barriers count from H₂ dissolved in the oxide, which could move that first error by 0.1 eV (6%) either way. Those are all in Si, SiGe, SiC or SiO₂, and no other material's, passivant's or step's energy was checked. r²SCAN's anharmonic X–H stretches were on average 2.6% from 12 measured ones, some of them on free surfaces. That failed our check, as it did no better between like cases than predicting no change. Against 10 measured levels of dangling bonds at Si and SiC under SiO₂, HSE06 was 0.58 eV off on average (28% of the gap). That failed our check, as it did no better between like cases than predicting no change. On Si its +1/0 levels were on average 0.31 eV too low (28%), and its 0/−1 levels 0.13 eV too high (12%). On SiC those of a C adatom over a second-layer C, which may not be the measured centre, were 2.01 eV too high (62%). Against 46 measured levels of main-group defects in bulk crystals, placed in the middle of such stacks' channels, HSE06 gave a value for 43, and was 0.13 eV off on average (7% of the gap). That missed our marks, but beat predicting no change between like cases. Against 24 measured levels of transition metals placed likewise, HSE06 was 0.18 eV off on average (13% of the gap). That passed our check. Against 9 measured levels in insulators, which are less surely assigned, HSE06 gave a value for 7, and was 0.54 eV off on average (8% of the insulator's calculated gap), mostly too low. That missed our marks, but beat predicting no change between like cases. Against 36 measured valence offsets at insulators, HSE06 was 0.73 eV off on average (36% of their size), mostly too low. That missed our marks, but beat predicting no change between like cases. HSE06's isotropic hyperfine couplings were a median of 22% from 9 measured ones. That missed our marks, but beat predicting no change between like cases."}], "members": [{"member": "0%: a dangling bond on Si, backed by two O and one Si, with Si", "note": "At mid-gap HSE06 has the charge +1 when bare, and 0 with the passivant. The stack was built round an H atom at this site, so a larger passivant may have less room than one that was there as the insulator grew.", "HSE06": -2.8, "HISS": -3.05, "r²SCAN": -2.92}, {"member": "25%: a dangling bond on Si, backed by two O and one Si, with Si₀.₇₅Ge₀.₂₅", "note": "The stack was built round an H atom at this site, so a larger passivant may have less room than one that was there as the insulator grew.", "HSE06": -2.84, "HISS": -3.11, "r²SCAN": -2.91}], "agreement": {"margin": 0.05, "all methods": {"on_each_member's_sign": {"agree": 2, "disagree": 0}, "on_each_pair's_order": {"agree": 0, "disagree": 0, "too_close_to_tell": 1}}, "HISS against HSE06": {"on_each_member's_sign": {"agree": 2, "disagree": 0}, "on_each_pair's_order": {"agree": 0, "disagree": 0, "too_close_to_tell": 1}, "mean_difference": -0.26, "mean_absolute_difference_as_percent_of_the_mean_size": 9.2, "mean_absolute_difference_in_changes_between_members_as_percent_of_their_mean_size": null}, "r²SCAN against HSE06": {"on_each_member's_sign": {"agree": 2, "disagree": 0}, "on_each_pair's_order": {"agree": 0, "disagree": 0, "too_close_to_tell": 1}, "mean_difference": -0.095, "mean_absolute_difference_as_percent_of_the_mean_size": 3.4, "mean_absolute_difference_in_changes_between_members_as_percent_of_their_mean_size": null}}}]}